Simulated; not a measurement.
{"formula": "LaFePdSi2", "space_group": "I-4m2", "property": "magnetocrystalline anisotropy and orbital moments", "method": {"name": "r²SCAN with spin–orbit coupling, in the projected form, by second variation, summed by tetrahedra", "program": "dft", "known_error": "On 20 ferromagnetic metals in our tests, given their measured structures and orders, it had the measured easy direction for 16 and the anisotropy constant within a factor of two for 10, but another order can reverse its sign. r²SCAN has no unique form for spins that can tilt. On 60 random magnets with small cells, in the DFT code but with smearing, older PAW data and coarser k-meshes, the spin–orbit part in its multicollinear form, which we trust less, differed from the projected form's by a median of 21%, and had the other sign for 6. In the projected form, second variation came within 10% of self-consistent runs for 56 of the 58 of those that had both."}, "notes": ["The anisotropy is for 0 K, and includes the dipolar energy. We haven't tested the orbital moments against measurements.", "The remaining notes are on the crystal's structure and ground state.", "r²SCAN puts the magnetic metals Cr, Fe and Co too low in energy beside many of their compounds, so one that has been made can seem unstable, most of all where that element is among its competing phases.", "r²SCAN can give a metal moments that are too large, or that the real one lacks, and can choose the wrong order."], "caution": "The crystal's structure or ground state is in some doubt; see the notes after the results.", "structure": {"cell": {"a": 4.214, "c": 10.034}, "sites": [["La", "2a", 0, 0, 0], ["Fe", "2c", 0, 0.5, 0.25], ["Pd", "2d", 0, 0.5, 0.75], ["Si", "4e", 0, 0, 0.3753]], "relaxed_in": "r²SCAN", "starting_structure": "a calculated one from the Open Quantum Materials Database"}, "values": {"anisotropy_constant_MJ_per_m3": 0.42, "anisotropy_energy_meV_per_magnetic_atom": 0.24, "easy_axis": "[1 −1 0]", "hard_axis": "c", "direction_is_clear_of_the_k_point_error": true, "orbital_moments_μB": {"spins along [1 −1 0]": {"Fe": 0.078}, "spins along [110]": {"Fe": 0.076}}}, "ground_state": {"method": "r²SCAN", "program": "dft", "energy_above_hull_meV_per_atom": 49, "magnetic_order": "antiferromagnetic"}, "notes_on_the_results": {"notes": ["In the calculated order, spins are opposed in all of the Fe–Fe pairs at 4.21 Å and in half at 5.84 Å. The real crystal's pattern can be another.", "Spin–orbit coupling is added to the collinear state by second variation. In r²SCAN the spin moments within atomic spheres are Fe ±2.71 μB.", "The easiest direction is [1 −1 0]. Spins along [110] cost 0.235 meV per magnetic atom more, and along c, the hardest, 0.953. The barrier between the first two is K = 0.42 MJ/m³, to within about 0.03 from the k-points and how they are summed. The order has less symmetry than the crystal, and this is for the domain whose spins are reversed by the shortest step along [1 −1 1] and kept by that along [111].", "In meV per magnetic atom, the energy along [110] less that along [1 −1 0] is made of +0.199 from spin–orbit coupling in second variation with smearing, +0.038 from removing the smearing and −0.002 from the dipolar fields between the atoms (without a sample's shape). Half the change in each element's spin–orbit energy is La +0.032, Fe −0.009, Pd +0.166, Si +0.001. That splits what two elements cause together equally between them, and would add up to the first part if second order were exact.", "Orbital moments are means over a site's atoms, projected on orthogonalised (Löwdin) atomic orbitals, in second variation, and positive where parallel to the atom's spin.", "The dipolar part is summed over the spin density of the run without spin–orbit coupling. It leaves out each atom's field on itself, taking an atom to be all the points that lie nearest to it.", "In its projected form, r²SCAN sees the spin density only along the direction that is being tested, so a tilt of the spins away from that direction has no exchange field.", "The finest k-mesh has 1,920 points. The directions' energies are summed on it by tetrahedra, which have no smearing but converge more slowly with the k-mesh. The density, the spin and orbital moments and the elements' shares have a Gaussian smearing of 0.1 eV. The PAW data and the cutoff, of 561 eV, are the defaults of the DFT code.", "The remaining notes are on the crystal's structure and ground state.", "In its magnetic order, a distortion strains the crystal by up to 0.4%, which is averaged out in the structure that is given."]}, "run_times": {"this_property": ["r²SCAN single point (10 atoms, 240 k-points, spin-polarised): 44 s on 4 vCPUs (Intel Xeon).", "NumPy and SciPy, dipolar sum over the spin density: 5 s on 4 vCPUs (Intel Xeon).", "r²SCAN single point with force-theorem magnetic anisotropy, continued from the converged state (10 atoms, 240 k-points, 1,920-point k-mesh for the non-self-consistent bands, spin-polarised): 8.3 min on 4 vCPUs (Intel Xeon).", "Together these used 37 vCPU-minutes."]}}